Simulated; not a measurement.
{"formula": "Ba2Mn2S5", "space_group": "P4/mmm", "property": "relaxed structure and formation energy", "method": {"name": "r²SCAN", "program": "dft", "known_error": "On magnetic metals in our tests, it missed measured formation enthalpies by 0.08 eV per atom and volumes by 2% on average. Its competing phases and elements may have used any of our builds. Put on one zero, their energies agreed within 0.13 meV per atom in nine of ten, but about one magnetic run in fifty ended in another state."}, "notes": ["A learned potential took the relaxation's first steps, and DFT finished it. No distortion of lower symmetry was looked for, except any that an order of spins or orbitals brings, so the crystal may be unstable against one.", "The hull is built from a list of measured and predicted phases of these elements, in the same method. Most of those were relaxed by a learned potential and then loosely by DFT, which in a few left the potential's cell as it was.", "In our tests the cohesive energies of 22 transition metals missed by 0.4 eV per atom on average, and a compound carries its elements' errors in proportion.", "The states at the Fermi level are averaged over about 0.1 eV.", "A label such as Ba1 counts that element's sites, in the structure's order.", "The formation energy is relative to bcc Ba, antiferromagnetic δ-Mn (lower in r²SCAN than its usual form) and orthorhombic S₈.", "Our list of phases has no other structure of this formula, so none was compared.", "Without a U, r²SCAN can turn an insulating sulfide or selenide with moments into a metal, as r²SCAN did GaV₄S₈ in our tests, though most such metals had no gap in HSE06 either.", "r²SCAN can give a metal moments that are too large, or that the real one lacks, and can choose the wrong order."], "caution": "Some of these results are doubtful; see the notes after them.", "structure": {"cell": {"a": 4.759, "c": 9.57}, "sites": [["Ba", "1a", 0, 0, 0], ["Ba", "1b", 0, 0, 0.5], ["Mn", "2h", 0.5, 0.5, 0.2416], ["S", "1c", 0.5, 0.5, 0], ["S", "4i", 0, 0.5, 0.2769]], "relaxed_in": "r²SCAN", "before_relaxation": {"source": "a calculated one from the Alexandria database", "space_group": "P4/mmm", "cell": {"a": 4.751, "c": 9.635}, "sites": [["Ba", "1a", 0, 0, 0], ["Ba", "1b", 0, 0, 0.5], ["Mn", "2h", 0.5, 0.5, 0.2393], ["S", "1c", 0.5, 0.5, 0], ["S", "4i", 0, 0.5, 0.2765]]}}, "values": {"formation_energy_eV_per_atom": -1.537, "energy_above_hull_meV_per_atom": 93, "cohesive_energy_eV_per_atom": 4.35, "band_gap_eV": 0.0, "states_at_fermi_level_per_eV_per_atom": 0.31, "unenhanced_sommerfeld_coefficient_mJ_per_K2_per_mol_of_atoms": 0.74, "density_g_per_cm3": 4.17, "volume_Å3_per_atom": 24.09, "magnetic_order": "antiferromagnetic", "kind_of_order_is_decided_in_this_method": false, "net_moment_μB_per_formula_unit": 0.0, "dimensions_of_bonding": 3, "is_polar": false, "nearest_neighbours_Å": {"Mn–S": 2.31, "Ba–S": 3.2}, "neighbours": {"Ba1": "12 S (4 at 3.37 and 8 at 3.56 Å) [BaS₁₂ cuboctahedron]", "Ba2": "8 S at 3.20 Å [distorted BaS₈ cube]", "Mn": "5 S (1 at 2.31 and 4 at 2.40 Å) [MnS₅ square pyramid]", "S1": "2 Mn at 2.31 Å (180° apart) and 4 Ba at 3.37 Å", "S2": "2 Mn at 2.40 Å (164° apart) and 4 Ba (2 at 3.20 and 2 at 3.56 Å)"}, "lowest_mixture_of_other_formulas": [{"formula": "BaMnS3", "space_group": "Pnma", "share_of_atoms": 0.556, "formation_energy_eV_per_atom": -1.486, "structure_is_from": "OQMD"}, {"formula": "BaMnS2", "space_group": "Pnma", "share_of_atoms": 0.444, "formation_energy_eV_per_atom": -1.811, "structure_is_from": "the Materials Project"}], "energy_above_that_mixture_meV_per_atom": 93}, "notes_on_the_results": {"notes": ["Through its 12 S, Ba1 shares faces with 6 Ba and 8 Mn, and corners with 12 Ba. Through its 8 S, Ba2 shares faces with 2 Ba, edges with 4 Ba and 8 Mn, and corners with 8 Ba. Through its 5 S, Mn shares faces with 4 Ba, edges with 4 Ba, and corners with 5 Mn (Mn–S–Mn 164 to 180°).", "The magnetic order is undecided, since the lowest states are too close to rank with confidence."]}, "run_times": {"relaxation_and_ground_state": ["The learned potential PET-OMat, first guess at the structure, which DFT may not use (9 atoms): 10 s on 4 vCPUs (AMD EPYC).", "r²SCAN single point, 11 runs (spin-polarised): from 10 s (9 atoms, 75 k-points) to 42 s (9 atoms, 432 k-points) on 4 vCPUs (AMD EPYC), summing to 3.3 min.", "r²SCAN single point, 6 runs (spin-polarised): from 8 s (18 atoms, 72 k-points, light settings) to 14 s (18 atoms, 256 k-points) on 16 vCPUs (AMD EPYC), summing to 60 s.", "r²SCAN relaxation, 6 runs (spin-polarised): from 12 s (9 atoms, 192 k-points, 6 steps) to 22 s (9 atoms, 512 k-points, 5 steps) on 16 vCPUs (AMD EPYC), summing to 1.8 min.", "r²SCAN single point with band energies (18 atoms, 256 k-points, bands at 75 k-points, spin-polarised): 28 s on 16 vCPUs (AMD EPYC).", "Together these used 66 vCPU-minutes."]}}